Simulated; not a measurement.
{"formula": "YMgPd4Al2", "space_group": "R-3m", "property": "optical response and colour of a metal", "method": {"name": "r²SCAN", "program": "dft", "known_error": "In our tests on 21 metals, its reflectance near 633 nm missed the measured one by 4 percentage points in the median, but by 19 to 28 in copper, TiN and AuAl₂, and in an earlier test by 38 in VN."}, "notes": ["The spectrum is that of independent particles, without local fields or spin–orbit coupling. The free electrons' damping isn't calculated, but taken as 0.1 eV. The transitions between bands are smeared by 0.1 eV, and their lifetimes, which would smooth peaks and dips, are left out.", "A reflectance is a flat surface's at normal incidence, and the colour is that of its mirror reflection in daylight. They and ε are means over polarisations. The film is free-standing and has that mean ε, and the sunlight is AM1.5G. The sphere is far smaller than the wavelength, and a value for a range is a mean over photon energy.", "The lowest plasmon is taken as the first energy at which ε₁ rises through zero with an ε₂ under 2, or under 5 if that zero is sharp. The strongest peak of energy loss can lie far higher. Over 8 eV ε₁ often grazes zero, so the plasmon can be many eV wide, and another zero could have counted. Its energy hasn't been tested against measurement."], "structure": {"cell": {"a": 4.353, "c": 24.592}, "sites": [["Y", "3a", 0, 0, 0], ["Mg", "3b", 0, 0, 0.5], ["Pd", "6c", 0, 0, 0.128], ["Pd", "6c", 0, 0, 0.3971], ["Al", "6c", 0, 0, 0.2404]], "relaxed_in": "r²SCAN", "starting_structure": "a calculated one from the Alexandria database"}, "values": {"unscreened_plasma_energy_of_free_electrons_eV": 5.75, "least_unscreened_plasma_energy_over_polarisations_eV": 5.1, "polarisation_of_plasmon_and_onset": "across c", "lowest_plasmon_eV": 13.18, "interband_onset_eV": null, "reflectance_percent": {"450 nm": 44, "550 nm": 56, "633 nm": 76, "650 nm": 79}, "permittivity_at_633_nm": {"ε1": -10, "ε2": 6.3}, "interband_ε2": {"0.5 eV": 104, "0.75 eV": 31, "1 eV": 20, "1.25 eV": 19, "1.5 eV": 18, "2 eV": 5.7, "3 eV": 6.0, "5 eV": 5.3}, "plasmonic_quality_−ε1/ε2_at_633_nm": 1.6, "colour_CIELAB": {"L*": 81, "a*": 8, "b*": 15, "C*": 17}, "sunlight_absorbed_by_an_opaque_piece_percent": 29, "daylight_through_a_10_nm_film_percent": 48, "width_of_hyperbolic_range_eV": 0.0, "absorption_of_a_small_sphere_in_water_um2_per_um3": {"400 to 700 nm": 33, "700 to 1350 nm": 3.1}, "mean_interband_ε2_from_800_to_2500_nm": 30}, "ground_state": {"method": "r²SCAN", "program": "dft", "energy_above_hull_meV_per_atom": 56, "magnetic_order": "none"}, "notes_on_the_results": {"notes": ["The free electrons' plasma energy is 5.75 eV (6.1 across c and 5.1 along c). The plasmon is given for light polarised across c, where the crystal conducts best. That polarisation's ε₁ first rises through zero at 3.05 eV, but with an ε₂ of 6.0 that is too damped to count as a plasmon. The lowest zero that is sharp, or has little loss, is the plasmon at 13.18 eV.", "Up to 8 eV, the mean ε₂ of the transitions between bands has a local peak of 8.4 at 4.3 eV. For light polarised across c, the ε₂ of the transitions between bands is already over 1 at 0.3 eV, the lowest energy that is looked at, so no onset is given. A clear window, in which it stays under 1 just above the plasmon, is looked for only where the plasmon lies under 5 eV.", "The absorption of a small sphere of it in water has no strong, clear peak between 0.5 and 5 eV, but rises to 84 μm² per μm³ by 5 eV. The sphere's plasmon needs ε₁ near −3.5 and a small ε₂.", "From 4.72 eV to 6.64 eV, ε₁ is negative for one polarisation and positive for another, and that is the widest of several such stretches. But to count as hyperbolic it has to be larger in size than ε₂ in both, and no such range is 0.05 eV wide. Within that stretch it comes nearest at 5.20 eV, where ε is −1.5 + 5.1i across c and 0.79 + 4.9i along c."]}, "run_times": {"this_property": ["r²SCAN single point with independent-particle optics (8 atoms, 500 k-points, 117 bands, k·p interpolation between the k-points): 65 s on 4 vCPUs (AMD EPYC)."]}}